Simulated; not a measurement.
{"formula": "Na3(SeO4)F", "space_group": "P-43m", "property": "relaxed structure and formation energy", "method": {"name": "r²SCAN", "program": "dft", "known_error": "On oxides and halides in our tests, it missed measured formation enthalpies by 0.07 eV per atom and volumes by 1% on average. Its competing phases and elements may have used any of our builds. Put on one zero, their energies agreed within 0.13 meV per atom in nine of ten, but about one magnetic run in fifty ended in another state."}, "notes": ["A learned potential took the relaxation's first steps, and DFT finished it. No distortion of lower symmetry was looked for, except any that an order of spins or orbitals brings, so the crystal may be unstable against one.", "The hull is built from a list of measured and predicted phases of these elements, in the same method. Most of those were relaxed by a learned potential and then loosely by DFT, which in a few left the potential's cell as it was.", "The formation energy is relative to bcc Na, trigonal Se, O₂ molecules and F₂ molecules.", "Our list of phases has no other structure of this formula, so none was compared.", "The gap in r²SCAN is typically 20 to 30% too narrow, by our tests."], "values": {"formation_energy_eV_per_atom": -1.777, "energy_above_hull_meV_per_atom": 38, "cohesive_energy_eV_per_atom": 3.78, "band_gap_eV": 4.9, "gap_is_direct": false, "least_direct_gap_eV": 5.09, "density_g_per_cm3": 3.07, "volume_Å3_per_atom": 13.87, "magnetic_order": "none", "dimensions_of_bonding": 3, "is_polar": false, "nearest_neighbours_Å": {"Se–O": 1.65, "Na–O": 2.39, "Na–F": 2.5}, "neighbours": {"Na": "4 O at 2.39 Å and 2 F at 2.50 Å", "Se": "4 O at 1.65 Å [SeO₄ tetrahedron]", "O": "1 Se at 1.65 Å and 3 Na at 2.39 Å", "F": "6 Na at 2.50 Å"}, "shortest_distances_of_other_pairs_Å": {"Na–Na": 3.53}, "lowest_mixture_of_other_formulas": [{"formula": "Na2SeO4", "space_group": "Fddd", "share_of_atoms": 0.778, "formation_energy_eV_per_atom": -1.49, "structure_is_from": "the Materials Project"}, {"formula": "NaF", "space_group": "Fm-3m", "share_of_atoms": 0.222, "formation_energy_eV_per_atom": -2.951, "structure_is_from": "the Materials Project"}], "energy_above_that_mixture_meV_per_atom": 38}, "structure": {"cell": {"a": 4.998}, "sites": [["Na", "3c", 0, 0.5, 0.5], ["Se", "1a", 0, 0, 0], ["O", "4e", 0.19, 0.19, 0.19], ["F", "1b", 0.5, 0.5, 0.5]], "relaxed_in": "r²SCAN", "before_relaxation": {"source": "a calculated one, made by putting other elements into a structure from the Materials Project or the Crystallography Open Database and relaxing it with the learned potential PET-OMat", "space_group": "P-43m", "cell": {"a": 5.089}, "sites": [["Na", "3c", 0, 0.5, 0.5], ["Se", "1a", 0, 0, 0], ["O", "4e", 0.1901, 0.1901, 0.1901], ["F", "1b", 0.5, 0.5, 0.5]]}}, "notes_on_the_results": {"notes": ["Through its 4 O and 2 F, Na shares edges with 8 Na, and corners with 2 Na (Na–F–Na 180°) and 4 Se. Through its 4 O, Se shares corners with 12 Na.", "No moments survive from a start with parallel spins.", "The band gap is indirect, from X to Γ. The least direct gap lies at Γ."]}, "run_times": {"relaxation_and_ground_state": ["r²SCAN single point, 2 runs (9 atoms): 9 s (5×5×5 k-mesh, spin-polarised) and 13 s (500 k-points) on 4 vCPUs (Intel Xeon).", "r²SCAN relaxation (9 atoms, 5×5×5 k-mesh, 4 steps): 9 s on 4 vCPUs (Intel Xeon).", "r²SCAN single point with band energies, 2 runs (9 atoms, 5×5×5 k-mesh): 8 s (bands at 16 k-points) and 11 s (bands at 36 k-points) on 4 vCPUs (Intel Xeon).", "Together these used 3.3 vCPU-minutes."]}}